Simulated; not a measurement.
{"material": "amorphous Ga₂O₃", "defect": "H in place of O", "method": "These results are calculated by density functional theory, in the hybrid HSE06 unless a key names another functional. The film is modelled by 6 periodic cells, with no surface, which were chosen from 8 for a low energy and a wide gap. First the learned potential PET-MAD-S 1.6 quenched them from the melt at about 50 K/ps, with springs to keep hot anions from pairing. r²SCAN then aged each by keeping whichever of over 100 local disturbances lowered it, and r²SCAN+rVV10 relaxed it to zero stress. Plain r²SCAN then relaxed its atoms once more. Each site is a random O atom of a cell. The film only relaxes about the defect, and isn't melted or annealed with it, so an impurity that was there during growth may be bonded otherwise. Our plane-wave PAW DFT code relaxed each charge at fixed volume and spin, first in r²SCAN (500 eV) from distorted starts and from the neighbouring charges' structures, and then in HSE06 (450 eV) from the best of those, at the k-point (¼, ¼, ¼), with Γ too for the band edges. Spin–orbit coupling and zero-point motion are left out. Charged cells have Kumagai and Oba's correction, and vertical levels that of Gake et al., both in our own code, with the film's dielectric constants from perturbation theory in r²SCAN, at Γ in one to three of its cells.", "known_error": "In our tests, mostly on vacancies, H and main-group guests in oxides and nitrides, a site's thermodynamic level in HSE06 moved by 0.05 eV in VASP at the same structures (root mean square), by 0.2 in a cell four times as large, and by 0.2 with 60% more starts, which moved a mean of six sites by 0.1. Most hardly moved, and a few by 1 eV or more. Those starts moved HSE06's vertical levels by 0.4 eV, and formation energies in both HSE06 and r²SCAN by 0.2, apart from two sites in Si₃N₄. Where we compared them, HSE06's gaps of such cells lay from about 1.5 eV under measured ones (SiO₂ and AlN) to about 1 over (Nb₂O₅), so whether a level near an edge is in a real film's gap isn't settled.", "check_against_measurements": "In HSE06, eleven vertical levels in amorphous oxides were 0.9 eV from measured absorption, photoemission and detrapping energies (root mean square), which misses our bar of 0.6, though an absorption also has the attraction that these leave out. The error in a change was 1.2 eV, against 2.1 for predicting none. HSE06's thermodynamic levels in two silicate glasses failed against redox potentials in melts: under 80% of pairs were in order, and changes were worse than predicting none. A melt compensates each charge and these cells don't, and the errors follow the defect's charge, by about 1 eV for each unit.", "definitions": "A level is the Fermi level at which two relaxed charges are equal in energy, whatever barrier lies between them. A vertical level keeps the atoms of its first charge, and has no attraction between electron and hole. Each method's edges are its own highest filled and lowest empty levels of the same cell with nothing added. They can be tail states, and they and the film's own traps can lie on the miscoordinated atoms that a fast quench leaves. U is the level at which a charge gains an electron less that at which it loses one. It is given only at sites where every carrier is on or beside the defect, so its mean needn't be the difference of the mean levels. A carrier counts as spread if under about half of it lies in a sphere of 15 atoms' volume. So small a cell can't hold a shallow, hydrogen-like state. A state with no unpaired electron is spin-restricted. Each method has its own state of each charge, which is the lowest that it found, except that one with a spread carrier has to be 0.7 eV lower to count, and one with a carrier trapped elsewhere 0.5 eV. Charges that weren't tried can be lower, as the film itself can trap further carriers. A bond is any contact within 0.45 Å of the covalent radii's sum that no third atom bridges at over 80°. Formation energies have the Fermi level at the method's own valence edge, and exchange atoms with H₂ molecules and O₂ molecules. They leave out what the glass itself gained, where undoing the defect shows a gain. An atom's spin or share is that in its Voronoi cell.", "charges_tried": ["+1", "0", "−1"], "site": "5 of 6", "place_angstrom": [4.34, 7.11, -0.1], "bonds_of_the_O_that_was_there_in_r2scan": "Ga at 1.90, Ga at 1.93, Ga at 1.94 Å", "the_host_cells_atoms_by_number_of_bonds_in_r2scan": {"Ga": {"4": 17, "5": 22, "6": 3}, "O": {"2": 1, "3": 54, "4": 8}}, "structure_before_relaxing_made_from_the_r2scan_host": {"lattice_angstrom": [[10.882, 0.037, -0.084], [0.038, 10.499, -0.013], [-0.081, -0.012, 10.532]], "positions_angstrom": {"Ga1": [6.39, 2.27, 8.42], "Ga2": [7.03, 3.82, 4.78], "Ga3": [2.25, 4.35, 4.91], "Ga4": [0.13, 8.71, 8.74], "Ga5": [3.5, 2.39, 10.21], "Ga6": [4.71, 9.32, 2.86], "Ga7": [4.74, 5.57, 3.38], "Ga8": [6.81, 8.85, 5.44], "Ga9": [7.49, 9.39, 2.06], "Ga10": [9.65, 9.71, 4.56], "Ga11": [5.75, 0.45, 0.28], "Ga12": [3.3, 2.16, 6.96], "Ga13": [8.71, 1.4, 6.09], "Ga14": [9.72, 4.22, 1.78], "Ga15": [6.18, 3.78, 1.15], "Ga16": [8.01, 6.52, 3.33], "Ga17": [10.08, 4.19, 5.67], "Ga18": [5.25, 7.58, 8.38], "Ga19": [0.63, 6.13, 3.08], "Ga20": [3.73, 9.44, 6.24], "Ga21": [4.33, 2.37, 3.46], "Ga22": [3.18, 7.29, 1.44], "Ga23": [5.77, 1.2, 5.47], "Ga24": [9.52, 2.74, 8.77], "Ga25": [3.07, 5.84, 9.56], "Ga26": [6.02, 7.25, 0.77], "Ga27": [4.87, 4.76, 6.8], "Ga28": [2.9, 10.19, 8.76], "Ga29": [0.58, 1.2, -0.06], "Ga30": [8.49, 0.08, 9.2], "Ga31": [8.65, 1.69, 1.49], "Ga32": [2.4, 0.4, 1.94], "Ga33": [0.32, 1.85, 3.88], "Ga34": [8.45, 7.88, 9.49], "Ga35": [7.88, 5.08, 9.71], "Ga36": [0.38, 5.89, -0.16], "Ga37": [10.35, 8.97, 1.28], "Ga38": [7.83, 6.4, 6.58], "Ga39": [0.29, 7.05, 6.09], "Ga40": [1.63, 9.01, 3.83], "Ga41": [1.24, 3.59, 8.26], "Ga42": [2.48, 4.13, 1.76], "O43": [3.3, 8.77, 4.62], "O44": [4.2, 0.75, 2.54], "O45": [6.68, 0.57, 9.2], "O46": [1.09, 10.23, 9.18], "O47": [3.31, 4.25, 0.1], "O48": [1.93, 6.86, 0.17], "O49": [5.47, 10.03, 6.07], "O50": [6.59, 7.87, 9.62], "O51": [7.78, 3.4, 8.97], "O52": [6.71, 4.86, 6.34], "O53": [6.95, 1.89, 6.66], "O54": [4.81, 3.92, 2.36], "O55": [4.06, 1.87, 5.28], "O56": [8.02, 7.46, 4.92], "O57": [10.19, 2.4, 2.28], "O58": [9.59, 5.05, 0.06], "O59": [0.23, 2.86, 9.76], "O60": [0.67, 10.34, 1.18], "O61": [6.36, 7.61, 6.83], "O62": [7.96, 3.42, 1.56], "O63": [9.43, 1.32, -0.16], "O64": [10.18, 0.94, 4.99], "O65": [4.86, 3.08, 7.71], "O66": [0.5, 3.53, 4.64], "O67": [2.97, 9.03, 2.12], "O68": [3.84, 8.72, 7.99], "O69": [7.64, 7.46, 1.82], "O70": [0.21, 8.63, 5.06], "O71": [11.5, 7.93, 2.47], "O72": [10.33, 7.66, 10.18], "O73": [4.34, 5.92, 8.11], "O74": [3.88, 0.43, 10.1], "O75": [8.68, 3.15, 5.12], "O76": [9.2, 9.07, 8.25], "O77": [1.01, 7.71, 7.57], "O78": [4.12, 4.98, 5.07], "O79": [0.69, 4.83, 1.65], "O80": [2.37, 3.75, 6.66], "O81": [9.24, 1.18, 7.84], "O82": [6.21, 2.33, 4.04], "O83": [9.22, -0.9, 2.78], "O84": [6.7, 5.23, 3.6], "O85": [2.81, 5.82, 2.65], "O86": [6.5, 5.37, 0.25], "O87": [10.45, 3.56, 7.34], "O88": [1.27, 6.02, 4.84], "O89": [5.7, 9.27, 1.15], "O90": [4.94, 7.18, 2.47], "O91": [2.6, 3.2, 3.38], "O92": [2.5, 2.25, 8.68], "O93": [1.51, 0.41, 3.61], "O94": [8.66, 9.34, 0.27], "O95": [6.35, 9.35, 3.68], "O96": [9.68, 5.94, 6.08], "O97": [2.8, 0.35, 7.02], "O98": [7.14, 0.73, 1.64], "O99": [8.36, 6.29, 8.43], "O100": [9.62, 5.59, 3.08], "O101": [5.41, 2.44, 10.53], "O102": [2.17, 1.97, 0.94], "O103": [1.34, 5.28, 8.9], "O104": [8.18, 10.11, 5.59], "H105": [4.34, 7.11, -0.1]}}, "gap_in_hse06_ev": 3.75, "gap_in_r2scan_ev": 2.52, "levels": [{"charges": "+1/0", "above_valence_edge_in_hse06_ev": null, "below_conduction_edge_in_hse06_ev": null, "notes_on_hse06": ["Here there is no value, as a carrier is spread over the cell at charge 0."]}, {"charges": "0/−1", "above_valence_edge_in_hse06_ev": null, "below_conduction_edge_in_hse06_ev": null, "notes_on_hse06": ["Here there is no value, as a carrier is spread over the cell at charge 0 and −1."]}], "states_in_hse06": [{"charge": "+1", "unpaired_electrons": 0, "lowest_of_the_charges_tried_at_fermi_levels": "throughout the gap", "formation_energy_in_hse06_ev": -0.07, "formation_energy_in_r2scan_ev": 1.06, "correction_included_in_hse06_ev": 0.09, "bonds_of_the_added_H": "Ga at 1.76, Ga at 1.78 Å", "unpaired_electrons_tried_in_either_method": [0], "starts": {"HSE06": 1, "r²SCAN": 6}, "largest_force_ev_per_angstrom": 0.04, "relaxed_positions_of_atoms_that_moved_over_0.15_angstrom": {"Ga6": [4.83, 9.56, 2.63], "Ga8": [6.71, 8.81, 5.3], "Ga9": [7.53, 9.29, 1.88], "Ga10": [9.45, 9.59, 4.52], "Ga22": [2.92, 7.32, 1.84], "Ga26": [5.94, 7.15, 0.67], "Ga40": [1.5, 9.05, 4.02], "O43": [2.93, 8.46, 4.92], "O48": [2.19, 6.9, 0.24], "O49": [5.3, 9.95, 5.78], "O64": [10.01, 0.85, 4.85], "O67": [3.06, 9.12, 2.28], "O69": [7.56, 7.36, 1.7], "O70": [0.02, 8.55, 5.07], "O71": [11.7, 7.88, 2.48], "O72": [10.47, 7.7, 10.24], "O83": [9.22, -1.13, 2.72], "O85": [2.72, 5.75, 2.85], "O88": [1.14, 5.92, 4.94], "O89": [5.7, 9.26, 0.99], "O90": [4.8, 6.99, 2.21], "O95": [6.36, 9.19, 3.49], "O104": [8.02, 10.11, 5.54], "H105": [4.46, 6.97, -0.28]}}, {"charge": "0", "unpaired_electrons": 1, "carriers": "some spread over the cell", "bonds_of_the_added_H": "Ga at 1.75, Ga at 1.78 Å", "atoms_with_most_spin": [{"atom": "Ga37", "spin": 0.03, "from_the_added_atom_angstrom": 5.5, "bonds": "O at 1.85, O at 1.91, O at 1.99, O at 2.04, O at 2.10 Å"}], "unpaired_electrons_tried_in_either_method": [1], "starts": {"HSE06": 3, "r²SCAN": 11}, "largest_force_ev_per_angstrom": 0.019, "relaxed_positions_of_atoms_that_moved_over_0.15_angstrom": {"Ga6": [4.82, 9.54, 2.63], "Ga8": [6.71, 8.81, 5.3], "Ga9": [7.53, 9.29, 1.88], "Ga10": [9.45, 9.6, 4.53], "Ga18": [5.29, 7.6, 8.22], "Ga22": [2.9, 7.32, 1.84], "Ga26": [5.93, 7.16, 0.67], "Ga40": [1.5, 9.05, 4.02], "O43": [2.94, 8.47, 4.92], "O48": [2.18, 6.9, 0.23], "O49": [5.3, 9.95, 5.79], "O64": [10.02, 0.85, 4.87], "O67": [3.05, 9.12, 2.27], "O69": [7.56, 7.36, 1.69], "O70": [0.02, 8.56, 5.07], "O71": [11.7, 7.88, 2.48], "O83": [9.22, -1.12, 2.72], "O85": [2.72, 5.74, 2.84], "O88": [1.16, 5.93, 4.94], "O89": [5.69, 9.25, 0.98], "O90": [4.79, 7.01, 2.22], "O95": [6.36, 9.19, 3.49], "O104": [8.02, 10.12, 5.53], "H105": [4.46, 6.95, -0.26]}}, {"charge": "−1", "unpaired_electrons": 0, "carriers": "some spread over the cell", "bonds_of_the_added_H": "Ga at 1.74, Ga at 1.79 Å", "other_minima": [{"uncorrected_energy_over_this_in_hse06_ev": 0.82, "unpaired_electrons": 2}], "unpaired_electrons_tried_in_either_method": [0, 2], "starts": {"HSE06": 2, "r²SCAN": 19}, "largest_force_ev_per_angstrom": 0.014, "relaxed_positions_of_atoms_that_moved_over_0.15_angstrom": {"Ga6": [4.81, 9.53, 2.63], "Ga8": [6.71, 8.81, 5.3], "Ga9": [7.53, 9.29, 1.88], "Ga10": [9.46, 9.59, 4.53], "Ga18": [5.29, 7.6, 8.22], "Ga22": [2.89, 7.32, 1.83], "Ga26": [5.92, 7.17, 0.67], "Ga40": [1.51, 9.05, 4.02], "O43": [2.97, 8.47, 4.9], "O48": [2.18, 6.91, 0.22], "O49": [5.32, 9.96, 5.81], "O64": [10.04, 0.85, 4.89], "O67": [3.05, 9.12, 2.25], "O69": [7.56, 7.37, 1.69], "O70": [0.03, 8.56, 5.08], "O71": [11.71, 7.88, 2.49], "O83": [9.22, -1.1, 2.72], "O85": [2.73, 5.73, 2.83], "O88": [1.17, 5.94, 4.94], "O89": [5.69, 9.25, 0.98], "O90": [4.79, 7.02, 2.22], "O95": [6.35, 9.19, 3.49], "O104": [8.02, 10.13, 5.53], "H105": [4.47, 6.96, -0.26]}}]}